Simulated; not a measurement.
{"formula": "Nb4GaC3", "space_group": "P6_3/mmc", "property": "relaxed structure and formation energy", "method": {"name": "r²SCAN", "program": "dft", "known_error": "On alloys and other crystals with few anions or none in our tests, it missed measured formation enthalpies by 0.05 eV per atom and volumes by 1.5% on average. Its competing phases and elements may have used any of our builds. Put on one zero, their energies agreed within 0.13 meV per atom in nine of ten, but about one magnetic run in fifty ended in another state."}, "notes": ["A learned potential took the relaxation's first steps, and DFT finished it. No distortion of lower symmetry was looked for, except any that an order of spins or orbitals brings, so the crystal may be unstable against one.", "The hull is built from a list of measured and predicted phases of these elements, in the same method. Most of those were relaxed by a learned potential and then loosely by DFT, which in a few left the potential's cell as it was.", "In our tests the cohesive energies of 22 transition metals missed by 0.4 eV per atom on average, and a compound carries its elements' errors in proportion.", "The states at the Fermi level are averaged over about 0.1 eV.", "A label such as Nb1 counts that element's sites, in the structure's order.", "The formation energy is relative to bcc Nb, α-Ga and graphite.", "Our list of phases has no other structure of this formula, so none was compared."], "values": {"formation_energy_eV_per_atom": -0.659, "energy_above_hull_meV_per_atom": 0, "cohesive_energy_eV_per_atom": 7.09, "band_gap_eV": 0.0, "states_at_fermi_level_per_eV_per_atom": 0.28, "unenhanced_sommerfeld_coefficient_mJ_per_K2_per_mol_of_atoms": 0.66, "density_g_per_cm3": 7.69, "volume_Å3_per_atom": 12.88, "magnetic_order": "none", "dimensions_of_bonding": 3, "is_polar": false, "nearest_neighbours_Å": {"Nb–C": 2.17, "Nb–Ga": 2.85}, "neighbours": {"Nb1": "3 C at 2.17 Å, 3 Ga at 2.85 Å and 9 Nb (3 at 3.06 and 6 at 3.15 Å)", "Nb2": "6 C (3 at 2.23 and 3 at 2.26 Å) and 12 Nb (3 at 3.06, 6 at 3.15 and 3 at 3.24 Å) [NbC₆ octahedron]", "Ga": "6 Nb at 2.85 Å and 6 Ga at 3.15 Å [anticuboctahedron]", "C1": "6 Nb at 2.26 Å", "C2": "6 Nb (3 at 2.17 and 3 at 2.23 Å)"}, "lowest_mixture_of_other_formulas": [{"formula": "Nb6C5", "space_group": "P3_112", "share_of_atoms": 0.688, "formation_energy_eV_per_atom": -0.702, "structure_is_by_analogy": true}, {"formula": "Nb3GaC2", "space_group": "P6_3/mmc", "share_of_atoms": 0.188, "formation_energy_eV_per_atom": -0.642, "structure_is_by_analogy": true}, {"formula": "NbGa3", "space_group": "I4/mmm", "share_of_atoms": 0.125, "formation_energy_eV_per_atom": -0.348, "structure_is_from": "the Materials Project"}], "energy_above_that_mixture_meV_per_atom": -12}, "structure": {"cell": {"a": 3.153, "c": 23.933}, "sites": [["Nb", "4e", 0, 0, 0.1586], ["Nb", "4f", "1/3", "2/3", 0.0559], ["Ga", "2c", "1/3", "2/3", 0.25], ["C", "2a", 0, 0, 0], ["C", "4f", "1/3", "2/3", 0.6096]], "relaxed_in": "r²SCAN", "before_relaxation": {"source": "a calculated one, made by putting other elements into a structure from the Materials Project or the Crystallography Open Database and relaxing it with the learned potential PET-OMat", "space_group": "P6_3/mmc", "cell": {"a": 3.177, "c": 24.016}, "sites": [["Nb", "4e", 0, 0, 0.1587], ["Nb", "4f", "1/3", "2/3", 0.0557], ["Ga", "2c", "1/3", "2/3", 0.25], ["C", "2a", 0, 0, 0], ["C", "4f", "1/3", "2/3", 0.6101]]}}, "notes_on_the_results": {"notes": ["Through its 3 C, Nb1 shares edges with 3 Nb, and corners with 9 Nb (Nb–C–Nb 93 to 178°). Through its 6 C, Nb2 shares edges with 12 Nb, and corners with 6 Nb (Nb–C–Nb 178 to 180°). That count leaves out Ga.", "The relaxed crystal is itself among the listed phases, one built by analogy.", "No lower state came from starting with parallel spins.", "Its electrons could fill whole bands, but these overlap the next by at least 1.62 eV."]}, "run_times": {"relaxation_and_ground_state": ["The learned potential PET-MAD, first guess at the structure, which DFT may not use (16 atoms): 10 s on 4 vCPUs (AMD EPYC).", "r²SCAN single point, 4 runs (16 atoms): from 12 s (242 k-points, light settings) to 21 s (242 k-points, spin-polarised, light settings) on 4 vCPUs (AMD EPYC), summing to 66 s.", "r²SCAN single point (16 atoms, 768 k-points): 9 s on 16 vCPUs (AMD EPYC).", "r²SCAN relaxation (16 atoms, 288 k-points, 5 steps): 11 s on 16 vCPUs (AMD EPYC).", "r²SCAN single point with band energies (16 atoms, 294 k-points, bands at 116 k-points): 10 s on 16 vCPUs (AMD EPYC).", "Together these used 13 vCPU-minutes."]}}